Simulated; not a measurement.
{"formula": "CsPuTeO6", "space_group": "Imma", "property": "a calculation that gave no result", "of": {"calculation": "the phonons' Boltzmann equation", "settings": {"functional": "r2SCAN", "temperature": 300, "grain": 100}}, "method": {"name": "the phonons' Boltzmann equation, for the crystal as relaxed in r²SCAN", "program": "dft"}, "notes": ["The remaining notes are on the crystal's structure and ground state.", "A partly filled 5f shell has several states in r²SCAN, and a calculation can end in one that is up to 0.1 eV per atom above the lowest, with another gap and another ranking of the magnetic orders.", "r²SCAN puts the filled 5f levels of plutonium too high and the empty ones too low, so the real gap may be much wider than r²SCAN's, as it was by 1.5 to 2 eV in our tests of three dioxides.", "r²SCAN can choose the wrong magnetic order, or give one to a crystal that really has none."], "caution": "The crystal's structure or ground state is in some doubt; see the notes after the results.", "structure": {"cell": {"a": 7.36, "b": 7.74, "c": 10.811}, "sites": [["Cs", "4e", 0, 0.25, 0.6172], ["Pu", "4a", 0, 0, 0], ["Te", "4c", 0.25, 0.25, 0.25], ["O", "4e", 0, 0.25, 0.3104], ["O", "4e", 0, 0.25, 0.9281], ["O", "16j", 0.2043, 0.0726, 0.1306]], "relaxed_in": "r²SCAN", "starting_structure": "a calculated one from the Alexandria database"}, "ground_state": {"method": "r²SCAN", "program": "dft", "energy_above_hull_meV_per_atom": 0, "magnetic_order": "antiferromagnetic"}, "notes_on_the_results": {"notes": ["It was stopped before it finished.", "The remaining notes are on the crystal's structure and ground state.", "The ground state's moments on plutonium are the spins alone, without the orbital moments that spin–orbit coupling brings. The real moments on plutonium, and their order, may be quite different, or they may vanish.", "In its magnetic order, a distortion shifts atoms by up to 0.02 Å, which is averaged out in the structure that is given.", "The ground state's band edges weren't searched for again with spin–orbit coupling, so its gap with that may be too wide."]}, "run_times": {"this_calculation": ["PBEsol+U single point, 2 runs (36 atoms, 18 k-points, spin-polarised): 71 s to 6.3 min each on 4 vCPUs (Intel Xeon).", "PBEsol+U single point (36 atoms, 64 k-points, spin-polarised): 77 s on 16 vCPUs (Intel Xeon).", "Drawing of randomly displaced supercells: 2 s on 4 vCPUs (AMD EPYC).", "PBEsol+U search for the lowest filling of the orbitals (36 atoms, 4 k-points, spin-polarised, light settings): 3.0 min on 4 vCPUs (Intel Xeon).", "r²SCAN single point, with its SCF unconverged, 40 runs (spin-polarised): from 13 min (108 atoms, 6 k-points) to 92 min (180 atoms, 4 k-points) on 16 vCPUs, summing to 32 h.", "r²SCAN single point, with its SCF unconverged, 2 runs (180 atoms, 2×2×2 k-mesh, spin-polarised): 35 to 42 min each on 32 vCPUs (AMD EPYC).", "PBEsol+U relaxation (36 atoms, 18 k-points, spin-polarised, 6 steps): 4.0 min on 16 vCPUs (Intel Xeon).", "PBEsol+U single point with band energies, 2 runs (36 atoms, 64 k-points, spin-polarised): 55 s (bands at 50 k-points) and 1.7 min (bands at 35 k-points) on 16 vCPUs.", "PBEsol+U DFPT permittivity and Born charges with their ground state (36 atoms, 48 k-points, 4×4×4 k-mesh for the field's response in a reduced basis, spin-polarised): 13 min on 32 vCPUs (Intel Xeon).", "r²SCAN single point, 18 runs (spin-polarised): from 21 min (108 atoms, 6 k-points) to 2.8 h (180 atoms, 4 k-points) on 32 vCPUs, summing to 20 h.", "r²SCAN single point (144 atoms, 6 k-points, spin-polarised): 60 min on 16 vCPUs (AMD EPYC).", "r²SCAN single point, out of memory, 2 runs (180 atoms, 2×2×2 k-mesh, spin-polarised): 1 to 2 s each on 32 vCPUs.", "Together these used 1220 vCPU-hours."]}}